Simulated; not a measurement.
{"material": "amorphous Hf₀.₈Y₀.₂O₁.₉ on GaN", "family": "amorphous insulators on GaN and silicon carbide", "design": {"channel": "GaN", "host": "Hf", "guest": "Y", "share": 0.2, "nitrogen": 0}, "what": "one periodic stack of amorphous Hf₀.₈Y₀.₂O₁.₉ and GaN(0001), with two interfaces", "formula": "Ga120Hf32Y8H18N120O85", "method": "Quenched from the melt with the learned potential PET-MAD, and partly relaxed in r²SCAN with the channel's inner planes held. The barriers use this stack's line-up, HSE06 edges for the channel, and dielectric-dependent PBE0 edges for the vibrating glass. The channel is two mirrored halves, whose backs are capped with hydrogen and face each other across a gap.", "check_against_measurements": {"summary": "Barriers for holes were compared with 18 photoemission values from three groups, mostly of simple oxides on GaN. A change of insulator within one group's values was 0.63 eV off, against 1.03 eV for predicting no change, but among the metal oxides alone it was hardly better than predicting no change. Barriers for electrons failed the same check (1.6 eV off, no better than no change), and oxynitrides, the interface's own dipole and the other properties are unchecked.", "properties": {"barrier for holes": {"bar": "missed, with an error in a change of 0.63 eV, where 0.5 was allowed and predicting no change gives 1.03", "least_change_taken_as_resolved": "0.65 eV"}}, "failed": {"barrier for electrons": "an error in a change of 1.63 eV, against a bar of 0.50 and 1.60 for predicting no change"}}, "known_limit": "Against 12 measured cases on GaN and SiC, ten of this method's conduction edges were within about 0.8 eV, as often high as low. MgO's was about 3 eV too low, and that of an oxide of Al and Ti 1.5 eV too high. So a change in the barrier for electrons between insulators was no better than predicting none.", "caveats": ["By our own rule, a cell is partly crystallised if its cations' strongest Bragg peak is over half a perfect crystal's. Glassy ones have 0.15 to 0.4 of it, and some lie between.", "The hybrid's gaps of these glasses can miss those of real films by about 2 eV either way. Silica's is 9.9 eV against a measured 8.9 (Afanas'ev and Stesmans, 2000), and MgO's barriers on GaN are 2.3 eV for holes and 0.1 for electrons, against a measured 1.2 and 2.8 (Supardan and colleagues, 2019)."], "against_photoemission": "This very pair wasn't compared. In the check's HfO₂ on GaN, the barrier for holes is 0.31 eV above the median of 2 series of measurements (whose values span 1.3 eV). This design may miss by another amount.", "quench_ps": 13.8, "partly_crystallised": false, "strongest_bragg_peak_of_the_cations": 0.23, "barriers_ev": {"electrons": 2.376, "holes": 0.734}, "r2scan_gap_at_one_k_point_ev": 1.926, "largest_force_left_ev_angstrom": 0.086, "structure_from_learned_potential": {"lattice_angstrom": [[9.567, 5.524, 0.0], [-9.567, 5.524, 0.0], [0.0, 0.0, 46.759]], "sites_fractional": [["Ga", 0.9949, 0.5003, 0.5957], ["Ga", 0.1695, 0.8326, 0.6025], ["Ga", 0.0049, 0.0005, 0.6008], ["Ga", 0.1713, 0.3369, 0.5992], ["Ga", 0.334, 0.6701, 0.6], ["Ga", 0.3372, 0.1673, 0.602], ["Ga", 0.5005, 0.499, 0.5976], ["Ga", 0.6708, 0.8324, 0.5965], ["Ga", 0.5015, 0.9985, 0.601], ["Ga", 0.6669, 0.332, 0.6013], ["Ga", 0.8288, 0.6649, 0.5996], ["Ga", 0.8384, 0.1672, 0.5978], ["N", 0.1667, 0.6688, 0.5859], ["N", 0.3359, 0.0004, 0.5877], ["N", 0.1717, 0.1691, 0.5869], ["N", 0.3347, 0.5037, 0.586], ["N", 0.5018, 0.8342, 0.5862], ["N", 0.5011, 0.331, 0.5867], ["N", 0.665, 0.6645, 0.5844], ["N", 0.8396, 0.0004, 0.5853], ["N", 0.6683, 0.1661, 0.5872], ["N", 0.8263, 0.4978, 0.5851], ["N", 0.0013, 0.8314, 0.5878], ["N", 0.0034, 0.3346, 0.5855], ["Ga", 0.1674, 0.6683, 0.5443], ["Ga", 0.3335, 0.0001, 0.5453], ["Ga", 0.1677, 0.1668, 0.5449], ["Ga", 0.3333, 0.5008, 0.5442], ["Ga", 0.4997, 0.8336, 0.5443], ["Ga", 0.5001, 0.3322, 0.5447], ["Ga", 0.6667, 0.666, 0.5434], ["Ga", 0.835, 0.0002, 0.5439], ["Ga", 0.6663, 0.1667, 0.5448], ["Ga", 0.8312, 0.4994, 0.5439], ["Ga", 0.0006, 0.8331, 0.5453], ["Ga", 0.0008, 0.3332, 0.5438], ["N", 0.0, 0.5, 0.5308], ["N", 0.1667, 0.8333, 0.5308], ["N", 0.0, 0.0, 0.5308], ["N", 0.1667, 0.3333, 0.5308], ["N", 0.3333, 0.6667, 0.5308], ["N", 0.3333, 0.1667, 0.5308], ["N", 0.5, 0.5, 0.5308], ["N", 0.6667, 0.8333, 0.5308], ["N", 0.5, 0.0, 0.5308], ["N", 0.6667, 0.3333, 0.5308], ["N", 0.8333, 0.6667, 0.5308], ["N", 0.8333, 0.1667, 0.5308], ["Ga", 0.0, 0.5, 0.489], ["Ga", 0.1667, 0.8333, 0.489], ["Ga", 0.0, 0.0, 0.489], ["Ga", 0.1667, 0.3333, 0.489], ["Ga", 0.3333, 0.6667, 0.489], ["Ga", 0.3333, 0.1667, 0.489], ["Ga", 0.5, 0.5, 0.489], ["Ga", 0.6667, 0.8333, 0.489], ["Ga", 0.5, 0.0, 0.489], ["Ga", 0.6667, 0.3333, 0.489], ["Ga", 0.8333, 0.6667, 0.489], ["Ga", 0.8333, 0.1667, 0.489], ["N", 0.1667, 0.6667, 0.4753], ["N", 0.3333, 1.0, 0.4753], ["N", 0.1667, 0.1667, 0.4753], ["N", 0.3333, 0.5, 0.4753], ["N", 0.5, 0.8333, 0.4753], ["N", 0.5, 0.3333, 0.4753], ["N", 0.6667, 0.6667, 0.4753], ["N", 0.8333, 1.0, 0.4753], ["N", 0.6667, 0.1667, 0.4753], ["N", 0.8333, 0.5, 0.4753], ["N", 0.0, 0.8333, 0.4753], ["N", 1.0, 0.3333, 0.4753], ["Ga", 0.1667, 0.6667, 0.4334], ["Ga", 0.3333, 1.0, 0.4334], ["Ga", 0.1667, 0.1667, 0.4334], ["Ga", 0.3333, 0.5, 0.4334], ["Ga", 0.5, 0.8333, 0.4334], ["Ga", 0.5, 0.3333, 0.4334], ["Ga", 0.6667, 0.6667, 0.4334], ["Ga", 0.8333, 1.0, 0.4334], ["Ga", 0.6667, 0.1667, 0.4334], ["Ga", 0.8333, 0.5, 0.4334], ["Ga", 0.0, 0.8333, 0.4334], ["Ga", 1.0, 0.3333, 0.4334], ["N", 0.0, 0.5, 0.4197], ["N", 0.1667, 0.8333, 0.4197], ["N", 0.0, 0.0, 0.4197], ["N", 0.1667, 0.3333, 0.4197], ["N", 0.3333, 0.6667, 0.4197], ["N", 0.3333, 0.1667, 0.4197], ["N", 0.5, 0.5, 0.4197], ["N", 0.6667, 0.8333, 0.4197], ["N", 0.5, 0.0, 0.4197], ["N", 0.6667, 0.3333, 0.4197], ["N", 0.8333, 0.6667, 0.4197], ["N", 0.8333, 0.1667, 0.4197], ["Ga", 0.0, 0.5, 0.3779], ["Ga", 0.1667, 0.8333, 0.3779], ["Ga", 0.0, 0.0, 0.3779], ["Ga", 0.1667, 0.3333, 0.3779], ["Ga", 0.3333, 0.6667, 0.3779], ["Ga", 0.3333, 0.1667, 0.3779], ["Ga", 0.5, 0.5, 0.3779], ["Ga", 0.6667, 0.8333, 0.3779], ["Ga", 0.5, 0.0, 0.3779], ["Ga", 0.6667, 0.3333, 0.3779], ["Ga", 0.8333, 0.6667, 0.3779], ["Ga", 0.8333, 0.1667, 0.3779], ["N", 0.1667, 0.6667, 0.3642], ["N", 0.3333, 1.0, 0.3642], ["N", 0.1667, 0.1667, 0.3642], ["N", 0.3333, 0.5, 0.3642], ["N", 0.5, 0.8333, 0.3642], ["N", 0.5, 0.3333, 0.3642], ["N", 0.6667, 0.6667, 0.3642], ["N", 0.8333, 1.0, 0.3642], ["N", 0.6667, 0.1667, 0.3642], ["N", 0.8333, 0.5, 0.3642], ["N", 0.0, 0.8333, 0.3642], ["N", 1.0, 0.3333, 0.3642], ["H", 0.3333, 1.0, 0.3424], ["H", 0.1667, 0.1667, 0.3424], ["H", 0.3333, 0.5, 0.3424], ["H", 0.5, 0.8333, 0.3424], ["H", 0.6667, 0.6667, 0.3424], ["H", 0.6667, 0.1667, 0.3424], ["H", 0.8333, 0.5, 0.3424], ["H", 0.0, 0.8333, 0.3424], ["H", 1.0, 0.3333, 0.3424], ["Ga", 0.9986, 0.5002, 0.0071], ["Ga", 0.1655, 0.8351, 0.996], ["Ga", 0.0008, 0.0013, 0.9997], ["Ga", 0.1675, 0.3352, 0.0009], ["Ga", 0.3294, 0.6664, 0.998], ["Ga", 0.3276, 0.1649, 0.9997], ["Ga", 0.4983, 0.4981, 0.0008], ["Ga", 0.6647, 0.8329, 0.0002], ["Ga", 0.4956, 0.9985, 0.9998], ["Ga", 0.6607, 0.3305, 0.9988], ["Ga", 0.8343, 0.6695, 0.999], ["Ga", 0.8289, 0.1656, 0.0001], ["N", 0.1657, 0.6678, 0.0131], ["N", 0.3295, 0.9966, 0.0133], ["N", 0.1625, 0.1669, 0.0144], ["N", 0.3329, 0.5027, 0.0135], ["N", 0.4966, 0.8315, 0.0131], ["N", 0.4975, 0.3321, 0.014], ["N", 0.6673, 0.6673, 0.0136], ["N", 0.832, 0.0002, 0.0135], ["N", 0.664, 0.1669, 0.0133], ["N", 0.8298, 0.4996, 0.0127], ["N", 0.0001, 0.8341, 0.0126], ["N", 0.9957, 0.3316, 0.0143], ["Ga", 0.1691, 0.6695, 0.0556], ["Ga", 0.3326, 0.9994, 0.0549], ["Ga", 0.1664, 0.1662, 0.0556], ["Ga", 0.3337, 0.5009, 0.0553], ["Ga", 0.4996, 0.8332, 0.0551], ["Ga", 0.4992, 0.3327, 0.0554], ["Ga", 0.6669, 0.667, 0.0554], ["Ga", 0.8335, 0.9997, 0.0554], ["Ga", 0.666, 0.1666, 0.0552], ["Ga", 0.8308, 0.4999, 0.0559], ["Ga", 0.0009, 0.8337, 0.0547], ["Ga", 0.9995, 0.3314, 0.0565], ["N", 0.0, 0.5, 0.0692], ["N", 0.1667, 0.8333, 0.0692], ["N", 0.0, 0.0, 0.0692], ["N", 0.1667, 0.3333, 0.0692], ["N", 0.3333, 0.6667, 0.0692], ["N", 0.3333, 0.1667, 0.0692], ["N", 0.5, 0.5, 0.0692], ["N", 0.6667, 0.8333, 0.0692], ["N", 0.5, 0.0, 0.0692], ["N", 0.6667, 0.3333, 0.0692], ["N", 0.8333, 0.6667, 0.0692], ["N", 0.8333, 0.1667, 0.0692], ["Ga", 0.0, 0.5, 0.1111], ["Ga", 0.1667, 0.8333, 0.1111], ["Ga", 0.0, 0.0, 0.1111], ["Ga", 0.1667, 0.3333, 0.1111], ["Ga", 0.3333, 0.6667, 0.1111], ["Ga", 0.3333, 0.1667, 0.1111], ["Ga", 0.5, 0.5, 0.1111], ["Ga", 0.6667, 0.8333, 0.1111], ["Ga", 0.5, 0.0, 0.1111], ["Ga", 0.6667, 0.3333, 0.1111], ["Ga", 0.8333, 0.6667, 0.1111], ["Ga", 0.8333, 0.1667, 0.1111], ["N", 0.1667, 0.6667, 0.1248], ["N", 0.3333, 1.0, 0.1248], ["N", 0.1667, 0.1667, 0.1248], ["N", 0.3333, 0.5, 0.1248], ["N", 0.5, 0.8333, 0.1248], ["N", 0.5, 0.3333, 0.1248], ["N", 0.6667, 0.6667, 0.1248], ["N", 0.8333, 1.0, 0.1248], ["N", 0.6667, 0.1667, 0.1248], ["N", 0.8333, 0.5, 0.1248], ["N", 0.0, 0.8333, 0.1248], ["N", 1.0, 0.3333, 0.1248], ["Ga", 0.1667, 0.6667, 0.1666], ["Ga", 0.3333, 1.0, 0.1666], ["Ga", 0.1667, 0.1667, 0.1666], ["Ga", 0.3333, 0.5, 0.1666], ["Ga", 0.5, 0.8333, 0.1666], ["Ga", 0.5, 0.3333, 0.1666], ["Ga", 0.6667, 0.6667, 0.1666], ["Ga", 0.8333, 1.0, 0.1666], ["Ga", 0.6667, 0.1667, 0.1666], ["Ga", 0.8333, 0.5, 0.1666], ["Ga", 0.0, 0.8333, 0.1666], ["Ga", 1.0, 0.3333, 0.1666], ["N", 0.0, 0.5, 0.1803], ["N", 0.1667, 0.8333, 0.1803], ["N", 0.0, 0.0, 0.1803], ["N", 0.1667, 0.3333, 0.1803], ["N", 0.3333, 0.6667, 0.1803], ["N", 0.3333, 0.1667, 0.1803], ["N", 0.5, 0.5, 0.1803], ["N", 0.6667, 0.8333, 0.1803], ["N", 0.5, 0.0, 0.1803], ["N", 0.6667, 0.3333, 0.1803], ["N", 0.8333, 0.6667, 0.1803], ["N", 0.8333, 0.1667, 0.1803], ["Ga", 0.0, 0.5, 0.2222], ["Ga", 0.1667, 0.8333, 0.2222], ["Ga", 0.0, 0.0, 0.2222], ["Ga", 0.1667, 0.3333, 0.2222], ["Ga", 0.3333, 0.6667, 0.2222], ["Ga", 0.3333, 0.1667, 0.2222], ["Ga", 0.5, 0.5, 0.2222], ["Ga", 0.6667, 0.8333, 0.2222], ["Ga", 0.5, 0.0, 0.2222], ["Ga", 0.6667, 0.3333, 0.2222], ["Ga", 0.8333, 0.6667, 0.2222], ["Ga", 0.8333, 0.1667, 0.2222], ["N", 0.1667, 0.6667, 0.2359], ["N", 0.3333, 1.0, 0.2359], ["N", 0.1667, 0.1667, 0.2359], ["N", 0.3333, 0.5, 0.2359], ["N", 0.5, 0.8333, 0.2359], ["N", 0.5, 0.3333, 0.2359], ["N", 0.6667, 0.6667, 0.2359], ["N", 0.8333, 1.0, 0.2359], ["N", 0.6667, 0.1667, 0.2359], ["N", 0.8333, 0.5, 0.2359], ["N", 0.0, 0.8333, 0.2359], ["N", 1.0, 0.3333, 0.2359], ["H", 0.3333, 1.0, 0.2577], ["H", 0.1667, 0.1667, 0.2577], ["H", 0.3333, 0.5, 0.2577], ["H", 0.5, 0.8333, 0.2577], ["H", 0.6667, 0.6667, 0.2577], ["H", 0.6667, 0.1667, 0.2577], ["H", 0.8333, 0.5, 0.2577], ["H", 0.0, 0.8333, 0.2577], ["H", 1.0, 0.3333, 0.2577], ["O", 0.1971, 0.9264, 0.749], ["Y", 0.6199, 0.4558, 0.7305], ["O", 0.3301, 0.9848, 0.9017], ["O", 0.3288, 0.6687, 0.9581], ["O", 0.0699, 0.2648, 0.902], ["Hf", 0.8391, 0.831, 0.9335], ["O", 0.5066, 0.8203, 0.9113], ["Hf", 0.6535, 0.9963, 0.9352], ["O", 0.2521, 0.6461, 0.6909], ["O", 0.1432, 0.3351, 0.9626], ["Hf", 0.3523, 0.3416, 0.6673], ["O", 0.6127, 0.6701, 0.8669], ["O", 0.1551, 0.8112, 0.958], ["O", 0.0362, 0.8666, 0.6964], ["Hf", 0.7052, 0.2319, 0.769], ["Hf", 0.4073, 0.984, 0.7437], ["Hf", 0.8817, 0.9237, 0.7967], ["O", 0.8287, 0.1575, 0.9596], ["O", 0.6224, 0.1712, 0.8081], ["Hf", 0.1906, 0.9222, 0.7966], ["O", 0.2846, 0.6532, 0.8712], ["O", 0.9076, 0.8269, 0.8944], ["O", 0.4185, 0.5249, 0.6883], ["Y", 0.234, 0.775, 0.9212], ["O", 0.6877, 0.4122, 0.7802], ["O", 0.3528, 0.1785, 0.6422], ["Hf", 0.5005, 0.607, 0.7899], ["Y", 0.9674, 0.4311, 0.7193], ["Hf", 0.4661, 0.6377, 0.936], ["O", 0.9756, 0.7907, 0.7846], ["Hf", 0.3859, 0.8372, 0.6763], ["O", 0.313, 0.677, 0.6393], ["O", 0.6242, 0.0657, 0.6917], ["O", 0.4582, 0.9457, 0.8498], ["Hf", 0.3694, 0.6151, 0.7248], ["O", 0.0736, 0.4596, 0.8465], ["O", 0.9697, 0.4981, 0.6344], ["O", 0.5202, 0.9915, 0.6414], ["O", 0.7849, 0.6401, 0.6379], ["O", 0.8526, 0.0293, 0.6873], ["O", 0.3458, 0.1266, 0.8152], ["O", 0.8402, 0.2287, 0.7396], ["O", 0.134, 0.3643, 0.7969], ["O", 0.177, 0.3524, 0.6398], ["O", 0.364, 0.6533, 0.7702], ["O", 0.4752, 0.3075, 0.6927], ["Y", 0.2197, 0.239, 0.818], ["Hf", 0.6337, 0.1215, 0.8668], ["Hf", 0.3102, 0.0349, 0.8614], ["O", 0.3114, 0.1535, 0.9619], ["O", 0.18, 0.4729, 0.7361], ["O", 0.6313, 0.4822, 0.8406], ["Y", 0.944, 0.0261, 0.8719], ["O", 0.1832, 0.8639, 0.8378], ["Hf", 0.1292, 0.5225, 0.6595], ["O", 0.5092, 0.5666, 0.7444], ["O", 0.8975, 0.9356, 0.7476], ["O", 0.7086, 0.592, 0.6892], ["O", 0.1244, 0.6652, 0.8025], ["O", 0.669, 0.3251, 0.642], ["O", 0.6865, 0.8281, 0.6359], ["O", 0.4139, 0.8291, 0.7219], ["Hf", 0.9025, 0.5792, 0.7865], ["Hf", 0.8177, 0.5129, 0.6647], ["O", 0.373, 0.5158, 0.9021], ["O", 0.4724, 0.7169, 0.823], ["Hf", 0.5133, 0.4594, 0.8775], ["O", 0.9978, 0.5742, 0.6838], ["O", 0.357, 0.0047, 0.6887], ["O", 0.4897, 0.4921, 0.6375], ["O", 0.7342, 0.3602, 0.6965], ["Hf", 0.559, 0.1975, 0.6766], ["O", 0.8313, 0.0787, 0.801], ["Y", 0.4536, 0.1533, 0.9341], ["O", 0.5119, 0.0087, 0.9601], ["Y", 0.5597, 0.9363, 0.8062], ["O", 0.6069, 0.0145, 0.7602], ["O", 0.8344, 0.0059, 0.9159], ["O", 0.1703, 0.0889, 0.8638], ["Y", 0.763, 0.0142, 0.7312], ["O", 0.9092, 0.6112, 0.8334], ["O", 0.3715, 0.9267, 0.7845], ["Hf", 0.109, 0.6574, 0.8505], ["O", 0.7332, 0.5263, 0.8937], ["O", 0.6533, 0.6723, 0.9208], ["O", 0.0953, 0.0443, 0.795], ["O", 0.3344, 0.3905, 0.854], ["O", 0.192, 0.8535, 0.642], ["Hf", 0.9848, 0.8224, 0.7375], ["O", 0.654, 0.3396, 0.9593], ["Hf", 0.0162, 0.1737, 0.6649], ["Hf", 0.6093, 0.6542, 0.6635], ["O", 0.5089, 0.2185, 0.8595], ["O", 0.6884, 0.967, 0.8597], ["O", 0.828, 0.6683, 0.9587], ["O", 0.1803, 0.1762, 0.6843], ["O", 0.0303, 0.5841, 0.7534], ["O", 0.6819, 0.7792, 0.7858], ["O", 0.0475, 0.2181, 0.8457], ["O", 0.4931, 0.35, 0.9133], ["Hf", 0.1558, 0.5329, 0.7779], ["O", 0.9041, 0.3862, 0.7895], ["O", 0.9862, 0.0019, 0.9592], ["O", 0.0661, 0.6863, 0.8892], ["O", 0.0406, 0.0247, 0.64], ["O", 0.5105, 0.5125, 0.9613], ["O", 0.0365, 0.3468, 0.6835], ["Hf", 0.503, 0.7744, 0.8658], ["O", 0.8712, 0.8582, 0.8372], ["O", 0.5377, 0.1985, 0.7432], ["O", 0.5555, 0.7986, 0.6809], ["O", 0.808, 0.2648, 0.852], ["O", 0.6407, 0.1318, 0.9088], ["O", 0.4387, 0.4021, 0.798], ["Hf", 0.1923, 0.4192, 0.8743], ["Hf", 0.0056, 0.1815, 0.9407], ["Hf", 0.1732, 0.9863, 0.6683], ["O", 0.8295, 0.6223, 0.744], ["Hf", 0.8114, 0.6734, 0.862], ["O", 0.6632, 0.837, 0.9598], ["Hf", 0.6942, 0.9882, 0.6601], ["Hf", 0.6654, 0.4971, 0.9355], ["O", 0.8519, 0.1467, 0.6372], ["Hf", 0.5447, 0.3085, 0.8166], ["Hf", 0.9371, 0.2777, 0.822]]}, "structure_after_r2scan": {"lattice_angstrom": [[9.567, 5.524, 0.0], [-9.567, 5.524, 0.0], [0.0, 0.0, 46.759]], "sites_fractional": [["Ga", 0.9966, 0.5001, 0.5964], ["Ga", 0.1688, 0.8325, 0.6022], ["Ga", 0.0062, 0.0007, 0.6011], ["Ga", 0.1731, 0.3371, 0.5995], ["Ga", 0.336, 0.6712, 0.6006], ["Ga", 0.3389, 0.1668, 0.6022], ["Ga", 0.5017, 0.4991, 0.5981], ["Ga", 0.6723, 0.8323, 0.5969], ["Ga", 0.5036, 0.999, 0.6016], ["Ga", 0.6684, 0.3323, 0.6013], ["Ga", 0.8303, 0.6652, 0.6001], ["Ga", 0.8398, 0.1676, 0.5983], ["N", 0.1682, 0.6685, 0.5861], ["N", 0.3375, 0.0001, 0.5878], ["N", 0.1735, 0.1692, 0.587], ["N", 0.3366, 0.5047, 0.5862], ["N", 0.5036, 0.8349, 0.5865], ["N", 0.5024, 0.3314, 0.5867], ["N", 0.6664, 0.6643, 0.5847], ["N", 0.8406, 0.0006, 0.5855], ["N", 0.6698, 0.1663, 0.5872], ["N", 0.8285, 0.4985, 0.5854], ["N", 0.0012, 0.8318, 0.5875], ["N", 0.0048, 0.3345, 0.5856], ["Ga", 0.1676, 0.6681, 0.5446], ["Ga", 0.3339, 0.0002, 0.5455], ["Ga", 0.168, 0.1669, 0.5451], ["Ga", 0.3336, 0.5011, 0.5445], ["Ga", 0.4998, 0.8337, 0.5446], ["Ga", 0.5001, 0.3323, 0.5449], ["Ga", 0.6669, 0.666, 0.5437], ["Ga", 0.8352, 0.0003, 0.5441], ["Ga", 0.6665, 0.1666, 0.545], ["Ga", 0.8315, 0.4997, 0.5442], ["Ga", 0.0003, 0.8331, 0.5453], ["Ga", 0.001, 0.3333, 0.544], ["N", 0.0, 0.5, 0.5308], ["N", 0.1667, 0.8333, 0.5308], ["N", 0.0, 0.0, 0.5308], ["N", 0.1667, 0.3333, 0.5308], ["N", 0.3333, 0.6667, 0.5308], ["N", 0.3333, 0.1667, 0.5308], ["N", 0.5, 0.5, 0.5308], ["N", 0.6667, 0.8333, 0.5308], ["N", 0.5, 0.0, 0.5308], ["N", 0.6667, 0.3333, 0.5308], ["N", 0.8333, 0.6667, 0.5308], ["N", 0.8333, 0.1667, 0.5308], ["Ga", 0.0, 0.5, 0.489], ["Ga", 0.1667, 0.8333, 0.489], ["Ga", 0.0, 0.0, 0.489], ["Ga", 0.1667, 0.3333, 0.489], ["Ga", 0.3333, 0.6667, 0.489], ["Ga", 0.3333, 0.1667, 0.489], ["Ga", 0.5, 0.5, 0.489], ["Ga", 0.6667, 0.8333, 0.489], ["Ga", 0.5, 0.0, 0.489], ["Ga", 0.6667, 0.3333, 0.489], ["Ga", 0.8333, 0.6667, 0.489], ["Ga", 0.8333, 0.1667, 0.489], ["N", 0.1667, 0.6667, 0.4753], ["N", 0.3333, 1.0, 0.4753], ["N", 0.1667, 0.1667, 0.4753], ["N", 0.3333, 0.5, 0.4753], ["N", 0.5, 0.8333, 0.4753], ["N", 0.5, 0.3333, 0.4753], ["N", 0.6667, 0.6667, 0.4753], ["N", 0.8333, 1.0, 0.4753], ["N", 0.6667, 0.1667, 0.4753], ["N", 0.8333, 0.5, 0.4753], ["N", 0.0, 0.8333, 0.4753], ["N", 1.0, 0.3333, 0.4753], ["Ga", 0.1667, 0.6667, 0.4334], ["Ga", 0.3333, 1.0, 0.4334], ["Ga", 0.1667, 0.1667, 0.4334], ["Ga", 0.3333, 0.5, 0.4334], ["Ga", 0.5, 0.8333, 0.4334], ["Ga", 0.5, 0.3333, 0.4334], ["Ga", 0.6667, 0.6667, 0.4334], ["Ga", 0.8333, 1.0, 0.4334], ["Ga", 0.6667, 0.1667, 0.4334], ["Ga", 0.8333, 0.5, 0.4334], ["Ga", 0.0, 0.8333, 0.4334], ["Ga", 1.0, 0.3333, 0.4334], ["N", 0.0, 0.5, 0.4197], ["N", 0.1667, 0.8333, 0.4197], ["N", 0.0, 0.0, 0.4197], ["N", 0.1667, 0.3333, 0.4197], ["N", 0.3333, 0.6667, 0.4197], ["N", 0.3333, 0.1667, 0.4197], ["N", 0.5, 0.5, 0.4197], ["N", 0.6667, 0.8333, 0.4197], ["N", 0.5, 0.0, 0.4197], ["N", 0.6667, 0.3333, 0.4197], ["N", 0.8333, 0.6667, 0.4197], ["N", 0.8333, 0.1667, 0.4197], ["Ga", 0.0, 0.5, 0.3779], ["Ga", 0.1667, 0.8333, 0.3779], ["Ga", 0.0, 0.0, 0.3779], ["Ga", 0.1667, 0.3333, 0.3779], ["Ga", 0.3333, 0.6667, 0.3779], ["Ga", 0.3333, 0.1667, 0.3779], ["Ga", 0.5, 0.5, 0.3779], ["Ga", 0.6667, 0.8333, 0.3779], ["Ga", 0.5, 0.0, 0.3779], ["Ga", 0.6667, 0.3333, 0.3779], ["Ga", 0.8333, 0.6667, 0.3779], ["Ga", 0.8333, 0.1667, 0.3779], ["N", 0.1667, 0.6667, 0.3642], ["N", 0.3333, 1.0, 0.3642], ["N", 0.1667, 0.1667, 0.3642], ["N", 0.3333, 0.5, 0.3642], ["N", 0.5, 0.8333, 0.3642], ["N", 0.5, 0.3333, 0.3642], ["N", 0.6667, 0.6667, 0.3642], ["N", 0.8333, 1.0, 0.3642], ["N", 0.6667, 0.1667, 0.3642], ["N", 0.8333, 0.5, 0.3642], ["N", 0.0, 0.8333, 0.3642], ["N", 1.0, 0.3333, 0.3642], ["H", 0.3333, 1.0, 0.3424], ["H", 0.1667, 0.1667, 0.3424], ["H", 0.3333, 0.5, 0.3424], ["H", 0.5, 0.8333, 0.3424], ["H", 0.6667, 0.6667, 0.3424], ["H", 0.6667, 0.1667, 0.3424], ["H", 0.8333, 0.5, 0.3424], ["H", 0.0, 0.8333, 0.3424], ["H", 1.0, 0.3333, 0.3424], ["Ga", 0.9988, 0.5009, 0.0067], ["Ga", 0.1648, 0.833, 0.9953], ["Ga", 0.0007, 0.0016, 0.9997], ["Ga", 0.167, 0.3348, 0.0015], ["Ga", 0.3295, 0.6664, 0.9989], ["Ga", 0.3277, 0.1642, 0.9995], ["Ga", 0.4974, 0.4988, 0.0011], ["Ga", 0.6641, 0.8336, 0.0003], ["Ga", 0.4955, 0.9993, 0.9996], ["Ga", 0.6601, 0.3301, 0.9991], ["Ga", 0.8336, 0.6703, 0.9994], ["Ga", 0.8287, 0.1661, 0.0002], ["N", 0.1653, 0.6681, 0.0135], ["N", 0.3284, 0.9952, 0.0132], ["N", 0.1631, 0.1665, 0.0145], ["N", 0.3322, 0.5022, 0.0141], ["N", 0.497, 0.8329, 0.0134], ["N", 0.4969, 0.3321, 0.014], ["N", 0.6668, 0.6682, 0.0139], ["N", 0.8321, 0.0007, 0.0136], ["N", 0.6641, 0.1672, 0.0136], ["N", 0.8297, 0.5001, 0.0129], ["N", 0.0009, 0.8346, 0.0126], ["N", 0.9952, 0.3321, 0.0145], ["Ga", 0.1689, 0.6696, 0.0556], ["Ga", 0.3323, 0.9989, 0.0546], ["Ga", 0.1665, 0.166, 0.0555], ["Ga", 0.3336, 0.5008, 0.0555], ["Ga", 0.4998, 0.8336, 0.055], ["Ga", 0.4989, 0.3326, 0.0553], ["Ga", 0.6668, 0.6672, 0.0553], ["Ga", 0.8334, 0.9998, 0.0552], ["Ga", 0.6659, 0.1665, 0.0552], ["Ga", 0.8308, 0.5, 0.0557], ["Ga", 0.0012, 0.834, 0.0545], ["Ga", 0.9993, 0.3316, 0.0563], ["N", 0.0, 0.5, 0.0692], ["N", 0.1667, 0.8333, 0.0692], ["N", 0.0, 0.0, 0.0692], ["N", 0.1667, 0.3333, 0.0692], ["N", 0.3333, 0.6667, 0.0692], ["N", 0.3333, 0.1667, 0.0692], ["N", 0.5, 0.5, 0.0692], ["N", 0.6667, 0.8333, 0.0692], ["N", 0.5, 0.0, 0.0692], ["N", 0.6667, 0.3333, 0.0692], ["N", 0.8333, 0.6667, 0.0692], ["N", 0.8333, 0.1667, 0.0692], ["Ga", 0.0, 0.5, 0.1111], ["Ga", 0.1667, 0.8333, 0.1111], ["Ga", 0.0, 0.0, 0.1111], ["Ga", 0.1667, 0.3333, 0.1111], ["Ga", 0.3333, 0.6667, 0.1111], ["Ga", 0.3333, 0.1667, 0.1111], ["Ga", 0.5, 0.5, 0.1111], ["Ga", 0.6667, 0.8333, 0.1111], ["Ga", 0.5, 0.0, 0.1111], ["Ga", 0.6667, 0.3333, 0.1111], ["Ga", 0.8333, 0.6667, 0.1111], ["Ga", 0.8333, 0.1667, 0.1111], ["N", 0.1667, 0.6667, 0.1248], ["N", 0.3333, 1.0, 0.1248], ["N", 0.1667, 0.1667, 0.1248], ["N", 0.3333, 0.5, 0.1248], ["N", 0.5, 0.8333, 0.1248], ["N", 0.5, 0.3333, 0.1248], ["N", 0.6667, 0.6667, 0.1248], ["N", 0.8333, 1.0, 0.1248], ["N", 0.6667, 0.1667, 0.1248], ["N", 0.8333, 0.5, 0.1248], ["N", 0.0, 0.8333, 0.1248], ["N", 1.0, 0.3333, 0.1248], ["Ga", 0.1667, 0.6667, 0.1666], ["Ga", 0.3333, 1.0, 0.1666], ["Ga", 0.1667, 0.1667, 0.1666], ["Ga", 0.3333, 0.5, 0.1666], ["Ga", 0.5, 0.8333, 0.1666], ["Ga", 0.5, 0.3333, 0.1666], ["Ga", 0.6667, 0.6667, 0.1666], ["Ga", 0.8333, 1.0, 0.1666], ["Ga", 0.6667, 0.1667, 0.1666], ["Ga", 0.8333, 0.5, 0.1666], ["Ga", 0.0, 0.8333, 0.1666], ["Ga", 1.0, 0.3333, 0.1666], ["N", 0.0, 0.5, 0.1803], ["N", 0.1667, 0.8333, 0.1803], ["N", 0.0, 0.0, 0.1803], ["N", 0.1667, 0.3333, 0.1803], ["N", 0.3333, 0.6667, 0.1803], ["N", 0.3333, 0.1667, 0.1803], ["N", 0.5, 0.5, 0.1803], ["N", 0.6667, 0.8333, 0.1803], ["N", 0.5, 0.0, 0.1803], ["N", 0.6667, 0.3333, 0.1803], ["N", 0.8333, 0.6667, 0.1803], ["N", 0.8333, 0.1667, 0.1803], ["Ga", 0.0, 0.5, 0.2222], ["Ga", 0.1667, 0.8333, 0.2222], ["Ga", 0.0, 0.0, 0.2222], ["Ga", 0.1667, 0.3333, 0.2222], ["Ga", 0.3333, 0.6667, 0.2222], ["Ga", 0.3333, 0.1667, 0.2222], ["Ga", 0.5, 0.5, 0.2222], ["Ga", 0.6667, 0.8333, 0.2222], ["Ga", 0.5, 0.0, 0.2222], ["Ga", 0.6667, 0.3333, 0.2222], ["Ga", 0.8333, 0.6667, 0.2222], ["Ga", 0.8333, 0.1667, 0.2222], ["N", 0.1667, 0.6667, 0.2359], ["N", 0.3333, 1.0, 0.2359], ["N", 0.1667, 0.1667, 0.2359], ["N", 0.3333, 0.5, 0.2359], ["N", 0.5, 0.8333, 0.2359], ["N", 0.5, 0.3333, 0.2359], ["N", 0.6667, 0.6667, 0.2359], ["N", 0.8333, 1.0, 0.2359], ["N", 0.6667, 0.1667, 0.2359], ["N", 0.8333, 0.5, 0.2359], ["N", 0.0, 0.8333, 0.2359], ["N", 1.0, 0.3333, 0.2359], ["H", 0.3333, 1.0, 0.2577], ["H", 0.1667, 0.1667, 0.2577], ["H", 0.3333, 0.5, 0.2577], ["H", 0.5, 0.8333, 0.2577], ["H", 0.6667, 0.6667, 0.2577], ["H", 0.6667, 0.1667, 0.2577], ["H", 0.8333, 0.5, 0.2577], ["H", 0.0, 0.8333, 0.2577], ["H", 1.0, 0.3333, 0.2577], ["O", 0.203, 0.9274, 0.7491], ["Y", 0.6202, 0.4511, 0.7313], ["O", 0.3162, 0.9786, 0.9012], ["O", 0.328, 0.6648, 0.9598], ["O", 0.0728, 0.2732, 0.9034], ["Hf", 0.8327, 0.8315, 0.9339], ["O", 0.5089, 0.824, 0.912], ["Hf", 0.6523, 0.0003, 0.9349], ["O", 0.2604, 0.6478, 0.692], ["O", 0.1388, 0.3282, 0.9636], ["Hf", 0.3586, 0.3398, 0.6677], ["O", 0.6115, 0.6806, 0.8681], ["O", 0.1485, 0.7972, 0.9575], ["O", 0.0375, 0.8677, 0.6969], ["Hf", 0.7102, 0.2289, 0.7706], ["Hf", 0.414, 0.9836, 0.7448], ["Hf", 0.8849, 0.9172, 0.7977], ["O", 0.8281, 0.1595, 0.96], ["O", 0.6357, 0.1723, 0.8108], ["Hf", 0.1981, 0.9306, 0.7956], ["O", 0.2706, 0.665, 0.8758], ["O", 0.9131, 0.8336, 0.8963], ["O", 0.4254, 0.5212, 0.6894], ["Y", 0.2056, 0.7682, 0.9168], ["O", 0.6923, 0.4094, 0.7814], ["O", 0.3581, 0.1762, 0.6425], ["Hf", 0.4976, 0.6073, 0.7915], ["Y", 0.9662, 0.4207, 0.7186], ["Hf", 0.464, 0.6427, 0.9363], ["O", 0.9829, 0.7899, 0.7846], ["Hf", 0.399, 0.8393, 0.6786], ["O", 0.3198, 0.6817, 0.6399], ["O", 0.6184, 0.0544, 0.6923], ["O", 0.4596, 0.9447, 0.8507], ["Hf", 0.3729, 0.6103, 0.7259], ["O", 0.0887, 0.4637, 0.8449], ["O", 0.9731, 0.4956, 0.635], ["O", 0.5283, 0.997, 0.642], ["O", 0.7883, 0.64, 0.6385], ["O", 0.8591, 0.0373, 0.688], ["O", 0.3544, 0.1312, 0.8152], ["O", 0.8426, 0.223, 0.7409], ["O", 0.1375, 0.3576, 0.7973], ["O", 0.1824, 0.3534, 0.6398], ["O", 0.3617, 0.648, 0.7705], ["O", 0.4795, 0.3019, 0.6929], ["Y", 0.2264, 0.2402, 0.8194], ["Hf", 0.6412, 0.1256, 0.8657], ["Hf", 0.3153, 0.0358, 0.8601], ["O", 0.3121, 0.1472, 0.9619], ["O", 0.183, 0.4647, 0.736], ["O", 0.6424, 0.4844, 0.8432], ["Y", 0.9392, 0.0185, 0.8708], ["O", 0.191, 0.8654, 0.8359], ["Hf", 0.1362, 0.5279, 0.66], ["O", 0.5129, 0.5641, 0.7462], ["O", 0.8939, 0.9267, 0.7488], ["O", 0.7108, 0.5842, 0.6898], ["O", 0.1302, 0.66, 0.801], ["O", 0.6709, 0.3253, 0.6416], ["O", 0.6878, 0.8268, 0.6362], ["O", 0.4239, 0.8278, 0.7236], ["Hf", 0.9063, 0.5761, 0.7858], ["Hf", 0.8218, 0.5098, 0.665], ["O", 0.3707, 0.5241, 0.9023], ["O", 0.4559, 0.7081, 0.8246], ["Hf", 0.5241, 0.4786, 0.8784], ["O", 0.0025, 0.5735, 0.6844], ["O", 0.3577, 0.9995, 0.6884], ["O", 0.493, 0.4919, 0.6379], ["O", 0.7392, 0.3519, 0.6956], ["Hf", 0.5605, 0.1922, 0.6755], ["O", 0.8405, 0.0746, 0.8041], ["Y", 0.4511, 0.1531, 0.9323], ["O", 0.5146, 0.0152, 0.9604], ["Y", 0.5666, 0.9319, 0.8074], ["O", 0.6134, 0.0142, 0.7618], ["O", 0.8323, 0.008, 0.9158], ["O", 0.1697, 0.0823, 0.8625], ["Y", 0.7611, 0.0072, 0.7316], ["O", 0.9143, 0.601, 0.8309], ["O", 0.3796, 0.9312, 0.7853], ["Hf", 0.1177, 0.6577, 0.8461], ["O", 0.74, 0.5309, 0.8959], ["O", 0.6492, 0.669, 0.921], ["O", 0.0972, 0.0458, 0.796], ["O", 0.3408, 0.3913, 0.8559], ["O", 0.1797, 0.8487, 0.6413], ["Hf", 0.987, 0.8198, 0.7379], ["O", 0.6517, 0.3391, 0.9599], ["Hf", 0.0229, 0.1769, 0.6648], ["Hf", 0.616, 0.652, 0.6642], ["O", 0.5142, 0.2157, 0.8599], ["O", 0.688, 0.9647, 0.8588], ["O", 0.8241, 0.671, 0.9596], ["O", 0.1848, 0.1758, 0.6843], ["O", 0.0277, 0.5735, 0.7524], ["O", 0.6748, 0.7861, 0.789], ["O", 0.0568, 0.2234, 0.848], ["O", 0.4931, 0.3558, 0.9137], ["Hf", 0.1526, 0.5202, 0.777], ["O", 0.91, 0.383, 0.7902], ["O", 0.9828, 0.0005, 0.9596], ["O", 0.0311, 0.6854, 0.8818], ["O", 0.0421, 0.0253, 0.6402], ["O", 0.5078, 0.5154, 0.962], ["O", 0.0475, 0.3508, 0.6835], ["Hf", 0.4988, 0.7771, 0.8672], ["O", 0.8796, 0.8482, 0.8379], ["O", 0.5426, 0.1974, 0.7448], ["O", 0.5687, 0.7987, 0.6826], ["O", 0.8254, 0.268, 0.8549], ["O", 0.6343, 0.1291, 0.9079], ["O", 0.4473, 0.4074, 0.8006], ["Hf", 0.1938, 0.4177, 0.8751], ["Hf", 0.0027, 0.1799, 0.9406], ["Hf", 0.174, 0.983, 0.6683], ["O", 0.829, 0.6218, 0.7448], ["Hf", 0.8451, 0.6708, 0.8647], ["O", 0.6603, 0.8393, 0.9601], ["Hf", 0.701, 0.9877, 0.6605], ["Hf", 0.6613, 0.4963, 0.9367], ["O", 0.8556, 0.1479, 0.6375], ["Hf", 0.555, 0.3152, 0.8183], ["Hf", 0.9437, 0.2756, 0.8229]]}, "definitions": "The barrier for holes is the channel's valence edge less the insulator's, and that for electrons is the insulator's conduction edge less the channel's. By our own rule, the glass's valence edge passes over one filled level for every 20 anions, which in oxides usually puts it 0.2 to 0.7 eV under the highest, and with nitrogen can put it further. Its conduction edge passes over up to as many empty levels that are spread over fewer than ten atoms.", "run_times": ["r²SCAN and HSE06 on the channel's crystal (4 atoms): 11 s on 16 vCPUs (Intel Xeon).", "melt, quench and vibrations of the glass with PET-MAD, 6 runs (87 atoms): 1,227 to 1,283 s each on 4 vCPUs (AMD EPYC).", "r²SCAN relaxation of the glass in the DFT code, 6 runs (87 atoms): 89 to 566 s each on 16 vCPUs (AMD EPYC, Intel Xeon).", "levels of the glass in the DFT code, once with HSE06 and twice with dielectric-dependent PBE0, 6 runs (87 atoms): 328 to 394 s each on 16 vCPUs (AMD EPYC).", "melt and quench of the insulator on the channel with PET-MAD, 10 runs (293 atoms): 897 to 1,518 s each on 16 vCPUs (AMD EPYC, Intel Xeon).", "r²SCAN relaxation of the stack in the DFT code, 10 runs (383 atoms): 543 to 1,703 s each on 16 vCPUs (Intel Xeon)."]}